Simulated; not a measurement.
{"formula": "HfPt2Cu", "space_group": "P4/mmm", "property": "Bader charges", "method": {"name": "r²SCAN, with Bader's analysis of the density", "program": "our DFT code", "known_error": "In our tests on over 100 crystals, our DFT code's and VASP's mean charges of an element differed by 0.01 e in the median, and by about 0.3 e at most, in perchlorates, where our DFT code's match a calculation with all the electrons."}, "notes": ["A Bader charge is not an oxidation state: in a salt it's usually smaller, and in an alloy it also counts how the atoms share the space.", "Our own script averages the atoms' charges, and gives any maximum of the density on a bond between two like atoms of a non-metal or metalloid to those atoms.", "Electrons between the atoms, as in an electride, count as an atom's unless the density has a maximum there.", "The values leave out spin–orbit coupling."], "caution": "The crystal's structure or ground state is in some doubt; see the notes after the results.", "values": {"mean_charges_e": {"Hf": 1.93, "Pt": -1.06, "Cu": 0.19}, "mean_basin_volumes_Å3": {"Hf": 11.7, "Pt": 19.9, "Cu": 11.5}}, "structure": {"cell": {"a": 3.362, "c": 5.583}, "sites": [["Hf", "1a", 0, 0, 0], ["Pt", "2h", 0.5, 0.5, 0.2615], ["Cu", "1b", 0, 0, 0.5]], "relaxed_in": "r²SCAN", "starting_structure": "a calculated one from the Alexandria database"}, "ground_state": {"method": "r²SCAN", "program": "our DFT code", "energy_above_hull_meV_per_atom": 37, "magnetic_order": "none"}, "notes_on_the_results": {"notes": ["The remaining notes are on the crystal's structure and ground state.", "The crystal lies 37 meV per atom above another structure of this formula, one from OQMD in space group I4/mmm."]}, "run_times": {"this_property": ["Our DFT code, r²SCAN single point with Bader charges (4 atoms, 3,136 k-points): 26 s on 4 vCPUs (Intel Xeon)."]}}